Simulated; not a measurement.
{"formula": "NaMnSi2O6", "space_group": "C2/c", "property": "infrared spectrum", "method": {"name": "r²SCAN+U (U = 1.7 eV on Mn), from the harmonic vibrations at Γ and the Born charges, with those charges from Berry phases, and with the electronic permittivity in HSE06", "program": "dft", "known_error": "In our tests of r²SCAN on 200 measured infrared and Raman lines of 41 crystals, half of the frequencies were within 1.6% and nine in ten within 7%, soft ones worst, but no intensity was compared with a measurement; none of those tests was on a magnet."}, "notes": ["In our tests HSE06's electronic permittivity was 5% below the measured one in MnO, and 7 to 25% below PBEsol+U's in four oxides.", "By symmetry, the optical modes are 14Ag + 16Bg, seen in Raman spectra alone; and 13Au + 14Bu, seen in infrared spectra alone.", "Only a few kinds of bond are examined in naming a mode's motion, so it may also stretch others.", "The lines are at their harmonic, transverse frequencies. Stability away from Γ wasn't calculated. Intensities are areas, averaged over directions and for a mole of the formula as it's written. A relative one has the largest as 100, and is null where symmetry forbids the line. Brackets give the direction of the field that is absorbed. Only the main shares of the kinetic energy are given.", "The remaining notes are on the crystal's structure and ground state.", "In our tests on oxides, the gap in r²SCAN with a U missed measured ones by 0.5 eV on average, and was about as often too wide as too narrow.", "r²SCAN+U can choose the wrong magnetic order, or give one to a crystal that really has none."], "structure": {"cell": {"a": 9.523, "b": 8.618, "c": 5.369, "beta": 105.1}, "sites": [["Na", "4e", 0, 0.2022, 0.25], ["Mn", "4e", 0, 0.5937, 0.25], ["Si", "8f", 0.2055, 0.0885, 0.7522], ["O", "8f", 0.1183, 0.4234, 0.1636], ["O", "8f", 0.1387, 0.2596, 0.695], ["O", "8f", 0.1435, 0.0082, 0.98]], "relaxed_in": "r²SCAN+U (U = 1.7 eV on Mn)", "starting_structure": "a measured one from the Crystallography Open Database"}, "values": {"infrared_active_lines": 27, "strongest_line_cm-1": 982, "its_intensity_km_per_mol": 1781, "total_intensity_km_per_mol": 8447, "highest_polar_longitudinal_frequency_cm-1": 1152, "lines": [{"frequency_cm-1": 128, "symmetry": "Bg", "relative_intensity": null, "raman_active": true, "kinetic_energy": "Na 84%"}, {"frequency_cm-1": 132, "symmetry": "Bu (⊥ b)", "relative_intensity": 2, "raman_active": false, "kinetic_energy": "Na 57%, O 27%"}, {"frequency_cm-1": 135, "symmetry": "Ag", "relative_intensity": null, "raman_active": true, "kinetic_energy": "O 70%, Si 25%"}, {"frequency_cm-1": 147, "symmetry": "Bg", "relative_intensity": null, "raman_active": true, "kinetic_energy": "O 59%, Mn 32%"}, {"frequency_cm-1": 160, "symmetry": "Bu (⊥ b)", "relative_intensity": 0, "raman_active": false, "kinetic_energy": "O 58%, Mn 22%"}, {"frequency_cm-1": 169, "symmetry": "Bg", "relative_intensity": null, "raman_active": true, "kinetic_energy": "Na 35%, O 31%, Si 21%"}, {"frequency_cm-1": 179, "symmetry": "Ag", "relative_intensity": null, "raman_active": true, "kinetic_energy": "O 77%, Si 22%"}, {"frequency_cm-1": 198, "symmetry": "Ag", "relative_intensity": null, "raman_active": true, "kinetic_energy": "Na 49%, O 29%, Si 18%"}, {"frequency_cm-1": 212, "symmetry": "Bu (⊥ b)", "relative_intensity": 3, "raman_active": false, "kinetic_energy": "Na 75%, O 18%"}, {"frequency_cm-1": 216, "symmetry": "Bg", "relative_intensity": null, "raman_active": true, "kinetic_energy": "Na 63%, O 18%"}, {"frequency_cm-1": 217, "symmetry": "Ag", "relative_intensity": null, "raman_active": true, "kinetic_energy": "Mn 53%, O 25%, Si 21%"}, {"frequency_cm-1": 218, "symmetry": "Au (∥ b)", "relative_intensity": 2, "raman_active": false, "kinetic_energy": "O 73%, Mn 16%"}, {"frequency_cm-1": 234, "symmetry": "Bu (⊥ b)", "relative_intensity": 11, "raman_active": false, "kinetic_energy": "Mn 50%, O 44%"}, {"frequency_cm-1": 240, "symmetry": "Au (∥ b)", "relative_intensity": 2, "raman_active": false, "kinetic_energy": "Na 75%, O 16%"}, {"frequency_cm-1": 253, "symmetry": "Bg", "relative_intensity": null, "raman_active": true, "kinetic_energy": "Mn 84%"}, {"frequency_cm-1": 263, "symmetry": "Bu (⊥ b)", "relative_intensity": 0, "raman_active": false, "kinetic_energy": "O 60%, Na 31%"}, {"frequency_cm-1": 287, "symmetry": "Au (∥ b)", "relative_intensity": 1, "raman_active": false, "kinetic_energy": "O 72%"}, {"frequency_cm-1": 290, "symmetry": "Bg", "relative_intensity": null, "raman_active": true, "kinetic_energy": "O 89%"}, {"frequency_cm-1": 292, "symmetry": "Ag", "relative_intensity": null, "raman_active": true, "kinetic_energy": "O 45%, Na 40%"}, {"frequency_cm-1": 314, "symmetry": "Au (∥ b)", "relative_intensity": 0, "raman_active": false, "kinetic_energy": "O 83%"}, {"frequency_cm-1": 314, "symmetry": "Bg", "relative_intensity": null, "raman_active": true, "kinetic_energy": "O 81%"}, {"frequency_cm-1": 317, "symmetry": "Bu (⊥ b)", "relative_intensity": 14, "raman_active": false, "kinetic_energy": "O 57%, Mn 24%, Si 18%"}, {"frequency_cm-1": 337, "symmetry": "Ag", "relative_intensity": null, "raman_active": true, "kinetic_energy": "O 92%"}, {"frequency_cm-1": 347, "symmetry": "Bu (⊥ b)", "relative_intensity": 5, "raman_active": false, "kinetic_energy": "O 97%"}, {"frequency_cm-1": 351, "symmetry": "Bg", "relative_intensity": null, "raman_active": true, "kinetic_energy": "O 76%, Si 19%"}, {"frequency_cm-1": 354, "symmetry": "Ag", "relative_intensity": null, "raman_active": true, "kinetic_energy": "O 95%"}, {"frequency_cm-1": 366, "symmetry": "Bg", "relative_intensity": null, "raman_active": true, "kinetic_energy": "O 77%"}, {"frequency_cm-1": 383, "symmetry": "Au (∥ b)", "relative_intensity": 0, "raman_active": false, "kinetic_energy": "O 76%, Si 21%"}, {"frequency_cm-1": 399, "symmetry": "Bu (⊥ b)", "relative_intensity": 22, "raman_active": false, "kinetic_energy": "O 63%, Si 29%"}, {"frequency_cm-1": 408, "symmetry": "Au (∥ b)", "relative_intensity": 11, "raman_active": false, "kinetic_energy": "O 73%, Mn 15%"}, {"frequency_cm-1": 429, "symmetry": "Ag", "relative_intensity": null, "raman_active": true, "kinetic_energy": "O 63%, Mn 21%, Si 16%"}, {"frequency_cm-1": 441, "symmetry": "Bu (⊥ b)", "relative_intensity": 27, "raman_active": false, "kinetic_energy": "O 84%"}, {"frequency_cm-1": 463, "symmetry": "Bg", "relative_intensity": null, "raman_active": true, "kinetic_energy": "O 49%, Si 32%, Mn 19%"}, {"frequency_cm-1": 469, "symmetry": "Au (∥ b)", "relative_intensity": 13, "raman_active": false, "kinetic_energy": "O 81%"}, {"frequency_cm-1": 486, "symmetry": "Ag", "relative_intensity": null, "raman_active": true, "kinetic_energy": "O 81%"}, {"frequency_cm-1": 501, "symmetry": "Au (∥ b)", "relative_intensity": 7, "raman_active": false, "kinetic_energy": "O 59%, Si 33%"}, {"frequency_cm-1": 518, "symmetry": "Bg", "relative_intensity": null, "raman_active": true, "kinetic_energy": "O 94%"}, {"frequency_cm-1": 530, "symmetry": "Au (∥ b)", "relative_intensity": 22, "raman_active": false, "kinetic_energy": "O 80%"}, {"frequency_cm-1": 540, "symmetry": "Ag", "relative_intensity": null, "raman_active": true, "kinetic_energy": "O 48%, Si 42%"}, {"frequency_cm-1": 541, "symmetry": "Bu (⊥ b)", "relative_intensity": 11, "raman_active": false, "kinetic_energy": "O 45%, Si 33%, Mn 22%"}, {"frequency_cm-1": 559, "symmetry": "Bg", "relative_intensity": null, "raman_active": true, "kinetic_energy": "O 65%, Si 25%"}, {"frequency_cm-1": 629, "symmetry": "Bu (⊥ b)", "relative_intensity": 11, "raman_active": false, "kinetic_energy": "O 60%, Si 38%"}, {"frequency_cm-1": 677, "symmetry": "Ag", "relative_intensity": null, "raman_active": true, "kinetic_energy": "O 67%, Si 33%"}, {"frequency_cm-1": 734, "symmetry": "Au (∥ b)", "relative_intensity": 0, "raman_active": false, "kinetic_energy": "Si 87%", "motion": "stretches Si–O"}, {"frequency_cm-1": 762, "symmetry": "Bg", "relative_intensity": null, "raman_active": true, "kinetic_energy": "Si 83%, O 17%", "motion": "stretches Si–O"}, {"frequency_cm-1": 857, "symmetry": "Bg", "relative_intensity": null, "raman_active": true, "kinetic_energy": "O 79%, Si 21%", "motion": "stretches Si–O"}, {"frequency_cm-1": 896, "symmetry": "Au (∥ b)", "relative_intensity": 0, "raman_active": false, "kinetic_energy": "O 77%, Si 23%", "motion": "stretches Si–O"}, {"frequency_cm-1": 898, "symmetry": "Bu (⊥ b)", "relative_intensity": 78, "raman_active": false, "kinetic_energy": "O 63%, Si 37%", "motion": "stretches Si–O"}, {"frequency_cm-1": 952, "symmetry": "Ag", "relative_intensity": null, "raman_active": true, "kinetic_energy": "O 63%, Si 37%", "motion": "stretches Si–O"}, {"frequency_cm-1": 955, "symmetry": "Bu (⊥ b)", "relative_intensity": 75, "raman_active": false, "kinetic_energy": "O 75%, Si 25%", "motion": "stretches Si–O"}, {"frequency_cm-1": 963, "symmetry": "Ag", "relative_intensity": null, "raman_active": true, "kinetic_energy": "O 72%, Si 28%", "motion": "stretches Si–O"}, {"frequency_cm-1": 965, "symmetry": "Bg", "relative_intensity": null, "raman_active": true, "kinetic_energy": "O 59%, Si 41%", "motion": "stretches Si–O"}, {"frequency_cm-1": 982, "symmetry": "Au (∥ b)", "relative_intensity": 100, "raman_active": false, "kinetic_energy": "O 66%, Si 34%", "motion": "stretches Si–O"}, {"frequency_cm-1": 990, "symmetry": "Bu (⊥ b)", "relative_intensity": 37, "raman_active": false, "kinetic_energy": "O 66%, Si 34%", "motion": "stretches Si–O"}, {"frequency_cm-1": 1022, "symmetry": "Ag", "relative_intensity": null, "raman_active": true, "kinetic_energy": "O 74%, Si 26%", "motion": "stretches Si–O"}, {"frequency_cm-1": 1027, "symmetry": "Au (∥ b)", "relative_intensity": 17, "raman_active": false, "kinetic_energy": "O 89%", "motion": "stretches Si–O"}, {"frequency_cm-1": 1030, "symmetry": "Bg", "relative_intensity": null, "raman_active": true, "kinetic_energy": "O 90%", "motion": "stretches Si–O"}]}, "ground_state": {"method": "r²SCAN+U", "program": "dft", "energy_above_hull_meV_per_atom": 0, "magnetic_order": "ferromagnetic"}, "notes_on_the_results": {"notes": ["The Born charges, as means over directions and each element's atoms, are 1.10 for Na, 3.26 for Mn, 3.60 for Si and −1.93 for O. A line's dipole needn't follow from the mean Born charges, since their principal values run from 2.90 to 4.45 for Si and from −3.57 to −1.10 for O."]}, "run_times": {"this_property": ["r²SCAN+U finite-difference Γ-point phonons with their ground state (20 atoms, 120 k-points, spin-polarised): 4.4 min on 16 vCPUs (AMD EPYC).", "r²SCAN+U single point with Berry-phase polarisation, 31 runs (20 atoms, 252 k-points, spin-polarised): 15 to 66 s each on 16 vCPUs, summing to 23 min.", "HSE06 single point (20 atoms, 40 k-points, spin-polarised): 3.3 min on 16 vCPUs (AMD EPYC).", "HSE06 DFPT permittivity and Born charges with their ground state (20 atoms, 40 k-points, further k-points of its own for the field's response, spin-polarised): 4.5 min on 32 vCPUs (AMD EPYC).", "Together these used 11 vCPU-hours."]}}